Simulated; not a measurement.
{"formula": "Sc3ZnO", "space_group": "Cmcm", "property": "plasma frequency and Fermi velocity", "method": {"name": "r²SCAN", "program": "The DFT code and BoltzTraP2 26.3.1", "known_error": "In our tests on 28 metals, its plasma frequencies missed the measured ones by 13% in the median and were mostly too high, most of all in the magnets Fe and FeSn, at 1.7 and 2.6 times the measured."}, "notes": ["BoltzTraP2 interpolated the bands from 551 irreducible k-points. The sums over the Fermi surface are at 300 K, without spin–orbit coupling. The plasma frequency is Drude's, unscreened. All electrons are taken to have one mean free path λ, which isn't calculated. Correlations that make electrons heavier are left out."], "structure": {"cell": {"a": 3.327, "b": 11.441, "c": 8.725}, "sites": [["Sc", "4c", 0, 0.0498, 0.25], ["Sc", "8f", 0, 0.3736, 0.0526], ["Zn", "4c", 0, 0.7445, 0.25], ["O", "4a", 0, 0, 0]], "relaxed_in": "r²SCAN", "starting_structure": "a calculated one from the Open Quantum Materials Database"}, "values": {"plasma_frequency_eV": 2.41, "rms_fermi_velocity_1e5_m_per_s": 2.96, "resistivity_times_mean_free_path_1e-16_ohm_m2": 27.7, "lowest_plasma_frequency_eV": 0.98, "highest_plasma_frequency_eV": 3.6, "resistivity_times_mean_free_path_along_best_axis_1e-16_ohm_m2": 13.9, "resistivity_times_mean_free_path_along_worst_axis_1e-16_ohm_m2": 136}, "ground_state": {"method": "r²SCAN", "program": "dft", "energy_above_hull_meV_per_atom": 31, "magnetic_order": "none"}, "notes_on_the_results": {"notes": ["The plasma frequency is 3.60 eV along a, 1.87 along c and 0.98 along b, with a root mean square of 2.41. On their own k-mesh, these sums have 0.42 states per eV and atom at the Fermi level.", "The resistivity times λ is 13.9 × 10⁻¹⁶ Ω m² along a, 34.2 along c and 136 along b, with a harmonic mean of 27.7.", "The remaining notes are on the crystal's structure and ground state.", "The crystal lies 31 meV per atom above another structure of this formula, one from OQMD in space group Pm-3m."]}, "run_times": {"this_property": ["r²SCAN single point with band energies, 5 runs (10 atoms, 288 k-points): from 7 s (bands at 88 k-points) to 16 s (bands at 551 k-points) on 16 vCPUs (AMD EPYC), summing to 65 s.", "BoltzTraP2, band interpolation and Boltzmann transport, 3 runs (10 atoms, 8 bands): from 4 s (238 irreducible k-points) to 5 s (551 irreducible k-points) on 4 vCPUs (AMD EPYC), summing to 14 s.", "Together these used 18 vCPU-minutes."]}}